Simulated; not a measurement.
{"material": "amorphous Si₇₀B₃₀ oxynitride with 43% N", "nominal_atomic_percent": {"B": 11.89, "N": 25.95, "O": 34.4, "Si": 27.75}, "how_its_cells_were_made": "The learned potential PET-MAD-S 1.6 cooled 6 melts of about 100 atoms (starting temperature 3900 to 4400 K) at 110 to 120 K/ps, with its pressure corrected to DFT's, to 45% of their starting temperature, and then to 300 K in a few ps. VASP, in r²SCAN+rVV10 without spin, then relaxed each glass's atoms and volume at 0 K. Springs kept the hot anions from pairing. So fast a quench leaves more disorder than a real glass has, and the composition may really crystallise or unmix.", "cell": "Number 2 of 6. One cell's values scatter about the glass's.", "atoms_in_the_cell": {"B": 12, "N": 26, "O": 35, "Si": 28}, "structure": {"method": "A learned potential's quench, last relaxed in r²SCAN+rVV10 by our DFT code.", "cubic_cell_side_angstrom": 10.657, "positions_angstrom": {"B": [[5.38, 6.88, 6.27], [2.85, 1.19, 1.71], [10.15, 6.22, 6.85], [3.44, 6.36, 4.61], [5.1, 7.54, 0.21], [9.99, 0.16, 5.71], [1.99, 0.45, 5.88], [3.05, 8.49, 9.61], [2.21, 10.35, 8.1], [9.33, 8.51, 6.69], [4.89, 8.41, 4.52], [6.06, 1.19, 8.18]], "N": [[5.99, 9.27, 5.0], [6.13, 5.73, 6.35], [3.17, 9.84, 9.07], [4.7, 1.45, 8.65], [10.35, 8.55, 10.06], [0.63, 0.76, 5.14], [2.39, 0.84, 7.24], [3.26, 0.87, 0.45], [4.28, 9.09, 3.36], [8.91, 1.05, 6.1], [10.4, 3.31, 1.42], [10.42, 7.12, 3.98], [10.23, 7.55, 7.4], [4.49, 2.66, 6.06], [6.56, 0.01, 7.45], [0.75, 3.61, 9.46], [4.49, 7.19, 5.11], [9.97, 9.38, 5.7], [7.05, 2.03, 4.12], [2.12, 0.26, 2.62], [8.98, 5.94, 5.9], [9.91, 2.87, 4.27], [7.25, 2.03, 8.37], [6.18, 8.04, 1.1], [6.59, 10.52, 2.35], [2.69, 3.58, 7.47]], "O": [[5.63, 10.35, 10.39], [7.6, 7.05, 3.51], [8.81, 3.42, 10.11], [8.01, 8.58, 6.9], [5.53, 7.95, 7.19], [2.05, 7.63, 9.16], [3.13, 2.47, 2.16], [6.22, 3.93, 9.95], [5.85, 2.37, 1.68], [4.85, 3.62, 3.71], [3.16, 5.28, 5.38], [10.25, 0.64, 0.17], [10.21, 9.83, 3.13], [8.85, 7.46, 1.35], [2.68, 6.63, 3.5], [9.17, 10.57, 8.57], [2.95, 10.51, 5.2], [0.48, 5.33, 7.21], [1.05, 9.66, 7.9], [7.74, 3.57, 5.96], [4.5, 4.54, 1.21], [8.41, 1.68, 1.77], [8.07, 9.84, 0.22], [0.88, 4.87, 3.16], [7.94, 4.79, 8.16], [3.94, 8.21, 10.63], [1.99, 3.02, 4.92], [4.8, 0.99, 3.95], [1.62, 8.78, 4.13], [5.26, 6.36, 10.2], [8.95, 5.01, 3.19], [6.96, 5.51, 1.35], [10.13, 5.74, 10.56], [0.87, 7.14, 1.57], [0.17, 2.86, 6.87]], "Si": [[4.55, 3.25, 2.15], [7.38, 7.0, 1.86], [8.14, 0.74, 7.63], [9.46, 10.05, 10.11], [7.55, 3.54, 9.12], [3.16, 3.78, 5.84], [6.49, 9.16, 6.64], [10.2, 4.0, 2.96], [0.53, 2.52, 5.35], [10.25, 4.1, 10.51], [0.02, 8.74, 4.28], [7.64, 5.07, 6.59], [5.37, 2.36, 4.63], [5.54, 10.22, 3.65], [1.12, 6.47, 3.05], [4.22, 0.31, 9.87], [8.92, 6.3, 4.2], [2.8, 9.79, 3.71], [5.77, 5.05, 0.33], [8.41, 2.42, 5.08], [0.49, 0.52, 3.07], [3.61, 2.08, 7.49], [6.6, 9.69, 0.85], [9.98, 1.66, 1.42], [1.02, 3.89, 7.87], [10.24, 7.22, 0.55], [6.99, 1.52, 2.46], [0.62, 8.24, 8.61]]}}, "density": {"method": "The volume that VASP's r²SCAN+rVV10 gave after the learned potential's quench.", "known_error": "It was 4% from the measured density (root mean square) in 45 oxide glasses and dense films.", "g_per_cm3": 2.52}, "thermal_conductivity": {"method": "Calculated by the harmonic theory of Allen and Feldman, in r²SCAN+rVV10 without spin, by our plane-wave PAW DFT code. That relaxed the cell's atoms again at its volume, to 0.003 eV/Å, and found its force constants by perturbation theory, at 500 eV and Γ. They were interpolated to 4×4×4 wavevectors. The long-ranged forces of the Born charges are left out in this cell, where the filled and empty levels at that k-point, which may be a defect's, lie within 0.5 eV, and the levels there are smeared by 0.05 eV. A mode's diffusivity sums its couplings to the others by the heat flux, and we gave that sum's delta function a Gaussian's standard deviation of 1.8 meV, which is four spacings of the lower half of the modes. The modes have Bose–Einstein statistics, and the structure is frozen at every temperature. Anharmonicity, the long free paths of sound waves, any electrons' heat and a film's interfaces are left out.", "known_error": "It usually reads low, and it failed its check on films. For about 55 bulk oxide glasses at room temperature, it gave a median 0.8 of the measured value, and 0.65 to 1.1 for eight in ten. About a quarter of those were measured as diffusivities, which we multiplied by our own heat capacities. For 19 oxide and nitride films the median was 0.8 too, but that range was 0.5 to 1.6, and it predicted the changes between one laboratory's films no better than assuming none. In–Zn and In–Ga–Zn oxides read 0.45 to 0.75, and no oxide of Hf or Zr could be checked. Other temperatures are nearly unchecked, and the cold values can be much lower still, as Si₃N₄'s was at 100 K.", "at_300_k_w_per_m_k": 1.03, "along_x_y_and_z_at_300_k_w_per_m_k": [1.03, 1.09, 0.987], "by_temperature_w_per_m_k": {"100 K": 0.43, "150 K": 0.651, "200 K": 0.817, "250 K": 0.941, "300 K": 1.03, "400 K": 1.16, "500 K": 1.23, "600 K": 1.28}}, "run_times": ["r²SCAN+rVV10 relaxation, perturbation theory and Allen–Feldman sums in our DFT code (101 atoms): 491 s on 16 vCPUs (AMD EPYC)."]}